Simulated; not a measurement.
{"formula": "Pd2InBi", "space_group": "Pbcm", "property": "optical response and colour of a metal", "method": {"name": "r²SCAN", "program": "dft", "known_error": "In our tests on 21 metals, its reflectance near 633 nm missed the measured one by 4 percentage points in the median, but by 19 to 28 in copper, TiN and AuAl₂, and in an earlier test by 38 in VN."}, "notes": ["The spectrum is that of independent particles, without local fields or spin–orbit coupling. The free electrons' damping isn't calculated, but taken as 0.1 eV. The transitions between bands are smeared by 0.1 eV, and their lifetimes, which would smooth peaks and dips, are left out.", "A reflectance is a flat surface's at normal incidence, and the colour is that of its mirror reflection in daylight. They and ε are means over polarisations. The film is free-standing and has that mean ε, and the sunlight is AM1.5G. The sphere is far smaller than the wavelength, and a value for a range is a mean over photon energy.", "The lowest plasmon is taken as the first energy at which ε₁ rises through zero with an ε₂ under 2, or under 5 if that zero is sharp. The strongest peak of energy loss can lie far higher. Over 8 eV ε₁ often grazes zero, so the plasmon can be many eV wide, and another zero could have counted. Its energy hasn't been tested against measurement."], "structure": {"cell": {"a": 8.451, "b": 7.124, "c": 5.662}, "sites": [["Pd", "4c", 0.1132, 0.25, 0], ["Pd", "4c", 0.6309, 0.25, 0], ["In", "4d", 0.1259, 0.5866, 0.25], ["Bi", "4d", 0.3694, 0.088, 0.25]], "relaxed_in": "r²SCAN", "starting_structure": "a calculated one from the Alexandria database"}, "values": {"unscreened_plasma_energy_of_free_electrons_eV": 4.72, "least_unscreened_plasma_energy_over_polarisations_eV": 4.45, "polarisation_of_plasmon_and_onset": "none, as they are those of the mean ε", "lowest_plasmon_eV": 9.08, "interband_onset_eV": null, "reflectance_percent": {"450 nm": 58, "550 nm": 64, "633 nm": 68, "650 nm": 69}, "permittivity_at_633_nm": {"ε1": -12, "ε2": 14}, "interband_ε2": {"0.5 eV": 145, "0.75 eV": 80, "1 eV": 47, "1.25 eV": 27, "1.5 eV": 20, "2 eV": 13, "3 eV": 9.2, "5 eV": 5.6}, "plasmonic_quality_−ε1/ε2_at_633_nm": 0.91, "colour_CIELAB": {"L*": 84, "a*": 1, "b*": 6, "C*": 6}, "sunlight_absorbed_by_an_opaque_piece_percent": 28, "daylight_through_a_10_nm_film_percent": 30, "width_of_hyperbolic_range_eV": 0.0, "absorption_of_a_small_sphere_in_water_um2_per_um3": {"400 to 700 nm": 19, "700 to 1350 nm": 3.8}, "mean_interband_ε2_from_800_to_2500_nm": 55}, "ground_state": {"method": "r²SCAN", "program": "dft", "energy_above_hull_meV_per_atom": 51, "magnetic_order": "none"}, "notes_on_the_results": {"notes": ["The free electrons' plasma energy is 4.72 eV (4.8 along a, 4.9 along b and 4.5 along c). With the transitions between bands, the lowest plasmon lies at 9.08 eV, where the mean ε₁ rises through zero and ε₂, with the free electrons' part, is 2.0.", "The mean ε₂ of the transitions between bands is already over 1 at 0.3 eV, the lowest energy that is looked at, so no onset is given. A clear window, in which it stays under 1 just above the plasmon, is looked for only where the plasmon lies under 5 eV.", "At 633 nm, by axis, ε is −18 + 11i along a, −17 + 15i along b and −1.8 + 14i along c. Depending on the polarisation, it reflects 79% along a, 75% along b and 51% along c, a contrast of 29 points by the unrounded values.", "The absorption of a small sphere of it in water has no strong, clear peak between 0.5 and 5 eV, but rises to 96 μm² per μm³ by 5 eV. The sphere's plasmon needs ε₁ near −3.5 and a small ε₂.", "From 3.56 eV to 3.79 eV, ε₁ is negative for one polarisation and positive for another. But to count as hyperbolic it has to be larger in size than ε₂ in both, and no such range is 0.05 eV wide. Within that stretch it comes nearest at 3.68 eV, where ε is −4.3 + 6.7i along a, −4.2 + 6.8i along b and 0.26 + 9.7i along c."]}, "run_times": {"this_property": ["r²SCAN single point with independent-particle optics (16 atoms, 180 k-points, 90-point k-mesh for the optics, 267 bands, k·p interpolation between the k-points): 5.7 min on 4 vCPUs (Intel Xeon)."]}}